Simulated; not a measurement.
{"formula": "MgCdPu2O8", "space_group": "Cmmm", "property": "band gap", "method": {"name": "HSE06, without phonons or spin–orbit coupling", "program": "dft", "known_error": "We have no test on such magnets, and in our tests on four magnetic dioxides of actinides HSE06 missed the measured gap by 0.3 eV on average."}, "notes": ["Whether the gap is direct is judged in the zone of the magnetic cell, which is twice as large as the crystal's primitive cell and folds its bands.", "Spin–orbit coupling, which is left out, splits a partly filled f shell, and may change this gap markedly.", "The remaining notes are on the crystal's structure and ground state.", "A partly filled 5f shell has several states in r²SCAN, and a calculation can end in one that is up to 0.1 eV per atom above the lowest, with another gap and another ranking of the magnetic orders.", "r²SCAN puts the filled 5f levels of plutonium too high and the empty ones too low, so the real gap may be much wider than r²SCAN's, as it was by 1.5 to 2 eV in our tests of three dioxides.", "r²SCAN can choose the wrong magnetic order, or give one to a crystal that really has none."], "caution": "The crystal's structure or ground state is in some doubt; see the notes after the results.", "values": {"band_gap_eV": 2.42, "gap_type": "indirect, but nearly direct", "least_direct_gap_eV": 2.44, "band_gap_with_spin_orbit_eV": null}, "structure": {"cell": {"a": 6.617, "b": 6.833, "c": 6.943}, "sites": [["Mg", "2a", 0, 0, 0], ["Cd", "2d", 0, 0, 0.5], ["Pu", "4l", 0, 0.5, 0.2448], ["O", "4i", 0, 0.3057, 0], ["O", "4j", 0, 0.3163, 0.5], ["O", "8o", 0.2124, 0, 0.2344]], "relaxed_in": "r²SCAN", "starting_structure": "a calculated one from the Alexandria database"}, "ground_state": {"method": "r²SCAN", "program": "dft", "energy_above_hull_meV_per_atom": 13, "band_gap_eV": 0.66, "band_gap_with_spin_orbit_eV": 0.6, "magnetic_order": "antiferromagnetic"}, "notes_on_the_results": {"notes": ["HSE06 with spin–orbit coupling isn't set up here for magnets. The change that the coupling makes in r²SCAN would leave a gap of 2.36 eV, but what it does to this partly filled shell there needn't hold in HSE06.", "The remaining notes are on the crystal's structure and ground state.", "The ground state's moments on plutonium are the spins alone, without the orbital moments that spin–orbit coupling brings. The real moments on plutonium, and their order, may be quite different, or they may vanish.", "In its magnetic order, a distortion strains the crystal by up to 0.5% and shifts atoms by up to 0.05 Å, which is averaged out in the structure that is given."]}, "run_times": {"this_property": ["HSE06 single point with band energies, 2 runs (24 atoms, 30 k-points, bands at 8 k-points, spin-polarised): 10 to 13 min each on 16 vCPUs (AMD EPYC).", "PBEsol+U single point, 2 runs (24 atoms, 12 k-points, spin-polarised): 19 s to 3.4 min each on 4 vCPUs.", "PBEsol+U search for the lowest filling of the orbitals (24 atoms, 12 k-points, spin-polarised, light settings): 4.4 min on 4 vCPUs (AMD EPYC).", "Together these used 6.7 vCPU-hours."]}}